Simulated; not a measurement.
{"property": "capture of carriers at a defect's level", "host": "α-Al₂O₃", "formula": "Al2O3", "space_group": "R-3c", "defect": "Rh on a site of Al", "symbol": "Rh_Al", "level": "(-3/-4)", "series": ["Capture at the levels of Rh_Al in α-Al₂O₃", "Capture at the (-3/-4) level of Rh_Al in α-Al₂O₃, alone and with a neighbouring defect", "Capture at the (-3/-4) level of defects on a site of Al in α-Al₂O₃", "Capture at the (-3/-4) level of Rh on a cation's site, in several hosts"], "method": "Every value is calculated by DFT, and not measured, in our plane-wave PAW DFT code. Each is under its method's name: the screened hybrid HSE06; DD-r²SCAN, which is r²SCAN with a share of 1/ε∞ = 0.322 of unscreened exact exchange; the middle-range hybrid HISS; or plain r²SCAN, whose gap is too narrow. The cell has 190 sites, on r²SCAN's lattice, with one mean-value k-point and smooth cutoffs centred on 510 eV (HSE06 and HISS) and 540 eV (DD-r²SCAN and r²SCAN). Each charge's start came from a search of many sites, shapes and spins in r²SCAN and HSE06. HSE06 relaxed those starts. To find two states that a downhill path joins, one charge's structure is then given the other charge and relaxed. Each method relaxed both states at those spins, and followed each along the line through the minima, with closed shells kept unpolarised. Lower electronic states were searched for at both minima's structures, and not at the other points. The points take a looser SCF tolerance than the default, which moved a test's energy by under 0.2 meV. Where the carrier leaves its orbital on the defect, the difference of the two curves is extended as a straight line. Levels have Kumagai and Oba's correction (Phys. Rev. B 89, 195205), and count from that method's own band edges. The ions beyond the cell are added, as a second vibration that a point charge displaces, to the relaxation energies, Huang–Rhys factors, light, barriers and cross-sections. Cross-sections follow Alkauskas, Yan and Van de Walle (Phys. Rev. B 90, 075202), on each method's anharmonic curves. All take HSE06's electron–phonon coupling with the bands within 26 meV of the edge, uncorrected for the cell's charge, and a point charge's Sommerfeld factor at HSE06's harmonic mean mass. That analysis is by our own code. There is no spin–orbit coupling, dispersion term, vibrational entropy or narrowing of the gap by vibrations.", "lab_check": {"result": "This kind missed most of the marks that were set before it was compared with measurements. Only its levels passed. The figures are HSE06's, mostly for Si, Ge and GaN, and no gate oxide or silicon nitride was checked.", "levels": "Passed in HSE06 and DD-r²SCAN, and missed in the other two. 55 of 57 were found, and missed by 0.13 eV on average (10% of the gap), and by up to 0.67. DD-r²SCAN's missed by 0.13, HISS's by 0.18 and r²SCAN's by 0.28. Differences within a host missed by 0.14 eV, which is 90% of their mean size, though those over 0.2 eV had the right sign in 93% of pairs. The only three in oxides (Ga₂O₃ and ZnO) were all about 0.4 eV too shallow (34 to 71% of their depth). HSE06's gaps of GaN and AlN are 8% too narrow, and the other hybrids' 5 to 16% too wide. Oxides' gaps may be further off.", "relaxation_energies": "Missed. 20 were too large by 0.17 eV on average (53% of the measured mean), as an offset and not a factor, and the other hybrids' were larger still. In GaN about 0.07 eV of that comes from how the measured ones are defined. Changes within a host were good to 28%, and those over 0.1 eV had the right sign in 96% of pairs. Ten phonon energies were 37% too low, largely as they leave out the ions beyond the cell.", "light": "Missed. All 16 energies were too low, by 0.45 eV on average (17%; DD-r²SCAN's missed by 12% and HISS's by 11%) and by up to 1.3 in ZnO, though changes over 0.2 eV within a host all had the right sign. Ten widths in GaN were within 11% on average, but their order was unreliable.", "cross_sections": "Missed badly. 30 of 44 got a value. The 16 that release under three times their relaxation energy were off by a median factor of 10, and by up to 10⁵. The other 14 were off by a median factor of about 6,000, and by up to 10¹⁰ or more, nearly all too low, as were all 7 at attractive centres.", "barriers": "Missed. The cross-sections' own had a value for only 11, which missed by 0.02 eV on average, or as much as their size. Of the 16 classical barriers on the curves, 8 were under 0.1 eV, and the rest were 0.12 to 2.3 eV. So a high barrier or a small cross-section here doesn't show that the real capture is slow."}, "known_error": "A random sample, of 69 levels of 25 defects, was repeated in HSE06 in a cell about twice as large, at one k-point. In gaps over 2 eV the levels moved by 0.3% of the gap on average, the relaxation energies by 1.5% of their mean and the barriers by 5% of theirs. In narrower gaps those were 1.3%, 7% and 27%, the last mostly in a few cases. Cross-sections typically moved under twofold, but at worst by over 10⁵ (in Ge). By the later, fuller set of those repeats, about one in nine distances between the minima, and one in seven Huang–Rhys factors, moved by 10% or more. Searching 26 crossings in all coordinates changed their barriers by about 20% of their mean, and lowered 5 by over 0.1 eV. In a small cell, VASP's HSE06 repeated 172 sums of the two relaxation energies to 0.3% of their mean in the wider gaps, and to 0.5% in the narrower. In one more it ended in another electronic state, and was 55% higher. A barrier that rests on an extended curve is rough. Searching 47 defects again, with three times the random moves, found a state that was over 0.1 eV lower at 5 of their 154 stable charges (3%), all in oxides.", "definitions": "Q is the mass-weighted distance along the straight line from the higher charge's minimum (x = 0) to the lower's (x = 1). A charge's relaxation energy is its energy at the other's structure above its own minimum. Its phonon energy is from the cell's curvature along Q about that minimum, and its Huang–Rhys factor counts the phonons in its relaxation. A barrier on the curves is the least classical energy at which the two states meet, with the carrier at its band's edge. Tunnelling or a crossing off the line can make a real activation energy far lower, and a repulsive centre's field adds to it. Marcus's is (released − λ)²/4λ, for the mean relaxation energy λ, where the two are within twofold. A capture is inverted if it releases more than the final charge's relaxation energy. Light's energies are vertical ones, between the level and that band's edge. They're given where they lie in the gap and both charges keep the carrier on the defect, and don't show that it glows. A width is at half height, for a Gaussian. It takes one vibration along the line for all those in the cell, and so is narrower than they would give wherever soft and stiff ones both take part. A cross-section is for direct capture by many phonons alone, into one final structure, and is the coefficient over √(3kT/m), with the density-of-states mass. It leaves out capture through excited or hydrogen-like states, other vibrations, Auger capture and light, so a real one can be far larger. The carrier is taken to be in its band, though many oxides trap holes by themselves. A host's atom between the sites, with an empty site beside it, has sometimes just swung aside by about 1 Å, with its bonds whole. A small v is a vacancy.", "notes_with_values_in_HSE06_unless_they_name_another_method": ["Some of these results are doubtful; see the notes after them."], "band_gap_eV": {"HSE06": 8.11, "DD-r²SCAN": 10.15, "HISS": 9.45, "r²SCAN": 7.15}, "level_above_valence_band_eV": {"HSE06": 7.38, "DD-r²SCAN": 8.74, "HISS": 8.35, "r²SCAN": 6.51}, "distance_between_the_minima_u½Å": {"HSE06": 4.6, "DD-r²SCAN": 5.02, "HISS": 4.99, "r²SCAN": 4.27}, "longest_move_of_an_atom_Å": {"HSE06": 0.39, "DD-r²SCAN": 0.43, "HISS": 0.43, "r²SCAN": 0.36}, "part_of_each_relaxation_energy_from_ions_beyond_the_cell_eV": 0.39, "states": [{"charge": -3, "net_spin_μB": 1, "structure_in_HSE06": "One Rh lies 0.68 Å from a 6-fold site of Al, with 4 O at 2.05 to 2.56 Å and 1 Al at 2.28 Å. Of the host's other atoms, these have drawn apart: O–Al from 1.97 to 2.75 Å, Al–O from 1.97 to 2.76 Å and Al–O from 1.97 to 2.75 Å.", "relaxation_energy_eV": {"HSE06": 1.71, "DD-r²SCAN": 1.88, "HISS": 1.88, "r²SCAN": 1.64}, "phonon_energy_meV": {"HSE06": 25, "DD-r²SCAN": 26, "HISS": 26, "r²SCAN": 26}, "Huang_Rhys_factor": {"HSE06": 56.0, "DD-r²SCAN": 62.0, "HISS": 62.0, "r²SCAN": 52.0}}, {"charge": -4, "net_spin_μB": 0, "structure_in_HSE06": "One Rh lies 0.87 Å from a 6-fold site of Al, with 4 O at 1.96 to 2.47 Å and 2 Al at 2.23 to 2.34 Å. Of the host's other atoms, these have drawn together: Al–Al from 3.50 to 2.90 Å. Of the host's other atoms, these have drawn apart: O–Al from 1.97 to 2.79 Å, Al–O from 1.97 to 2.87 Å and Al–O from 1.97 to 2.88 Å.", "relaxation_energy_eV": {"HSE06": 1.71, "DD-r²SCAN": 1.83, "HISS": 1.79, "r²SCAN": 1.68}, "phonon_energy_meV": {"HSE06": 30, "DD-r²SCAN": 30, "HISS": 30, "r²SCAN": 31}, "Huang_Rhys_factor": {"HSE06": 48.0, "DD-r²SCAN": 51.0, "HISS": 50.0, "r²SCAN": 45.0}}], "electron_capture": {"reaction": "Rh_Al(-3) + e⁻ → Rh_Al(-4)", "centre": "repulsive", "energy_released_eV": {"HSE06": 0.74, "DD-r²SCAN": 1.41, "HISS": 1.09, "r²SCAN": 0.65}, "barrier_on_the_curves_eV": {"DD-r²SCAN": 0.04}, "Marcus's_barrier_eV": {"HSE06": 0.14, "DD-r²SCAN": 0.03, "HISS": 0.08, "r²SCAN": 0.16}, "absorbed_light_that_frees_the_carrier_eV": {"HSE06": 2.45, "DD-r²SCAN": 3.29, "HISS": 2.97, "r²SCAN": 2.28}, "doubts_on_the_cross_section": "With the coupling at Rh_Al(-3) instead, HSE06 gives under 1e-24 cm². A point charge overstates the repulsion of so heavy or weakly screened a carrier.", "direct_multiphonon_cross_section_at_300_K_cm²": {"HSE06": 7.6e-23, "DD-r²SCAN": 2e-20, "HISS": 1.5e-21, "r²SCAN": 4e-23}, "its_range_among_the_hybrids_in_decades": 2.4, "in_HSE06": {"coupling_eV_per_u½Å": 0.018, "coupling_taken_at": "Rh_Al(-4)", "Sommerfeld_factor_at_300_K": 7.3e-06, "coefficient_at_300_K_cm³_per_s": 1.4e-15, "cross_section_cm²": {"150 K": "under 1e-24", "450 K": 1.8e-21}, "its_activation_energy_near_300_K_eV": 0.22}}, "hole_capture": {"reaction": "Rh_Al(-4) + h⁺ → Rh_Al(-3)", "centre": "attractive", "energy_released_eV": {"HSE06": 7.38, "DD-r²SCAN": 8.74, "HISS": 8.35, "r²SCAN": 6.51}, "barrier_on_the_curves_eV": {"HSE06": "over 2.5", "DD-r²SCAN": "over 2.5", "HISS": "over 2.5", "r²SCAN": "over 2.5"}, "Marcus's_barrier_eV": {"HSE06": "over 2.5", "DD-r²SCAN": "over 2.5", "HISS": "over 2.5", "r²SCAN": "over 2.5"}, "emitted_light_eV": {"HSE06": 5.66, "DD-r²SCAN": 6.86, "HISS": 6.47, "r²SCAN": 4.87}, "its_width_at_0_K_eV": {"HSE06": 0.61, "DD-r²SCAN": 0.62, "HISS": 0.62, "r²SCAN": 0.61}, "doubts_on_the_cross_section": "In HSE06 the capture releases over three times its relaxation energy, where one vibration gives far too little, and other routes usually take over. An attractive centre often captures much faster through its hydrogen-like states.", "direct_multiphonon_cross_section_at_300_K_cm²": {"HSE06": "under 1e-24", "DD-r²SCAN": "under 1e-24", "HISS": "under 1e-24", "r²SCAN": "under 1e-24"}, "in_HSE06": {"coupling_eV_per_u½Å": 0.0068, "coupling_taken_at": "Rh_Al(-3)", "Sommerfeld_factor_at_300_K": 61.0}}, "agreement_between_methods": {"the_level_lies": {"in the gap's upper half": "HSE06, DD-r²SCAN, HISS and r²SCAN"}, "the_lower_barrier_on_the_curves_is": {"the electron's": "HSE06, DD-r²SCAN, HISS and r²SCAN"}, "the_electron's_capture_is": {"not inverted": "HSE06, DD-r²SCAN, HISS and r²SCAN"}, "the_hole's_capture_is": {"inverted": "HSE06, DD-r²SCAN, HISS and r²SCAN"}, "range_of_λ_among_the_hybrids_as_percent_of_its_mean": 8}, "atoms_in_HSE06": {"orbital_that_takes_the_carrier": "By Löwdin's projections at x = 0.5 and one k-point, which can make like atoms differ, it has 71% on Rh1 (mostly d), 6% on O3 (mostly p) and 5% on Al2 (mostly p), and 0% on the half of the atoms that is furthest from the defect.", "bonds_and_near_distances_that_change_most_Å_from_-3_to_-4": ["O3–Rh1 2.116 → 2.473", "Al2–O5 1.992 → 2.231", "Al2–O9 1.959 → 2.076", "Al3–O8 2.203 → 2.318", "O4–Rh1 2.560 → 2.459", "Al2–O7 2.013 → 2.106"], "columns": "atom | place at x = 0, in Å from the defect's middle | move to x = 1, in Å | moments at x = 0 and 1, in μB | Bader charges likewise", "nearest_atoms": ["Rh1 | 0.00 0.00 0.00 | -0.37 0.13 0.02 | 0.82 0.00 | -0.10 -0.77", "O1 | -0.74 1.90 0.20 | 0.08 0.16 -0.09 | 0.03 0.00 | -1.65 -1.63", "O2 | -0.99 -1.80 0.17 | 0.04 0.00 0.00 | 0.02 0.00 | -1.65 -1.64", "O3 | 2.10 -0.14 0.23 | -0.02 -0.01 -0.01 | 0.05 0.00 | -1.65 -1.70", "Al1 | 0.12 -0.01 2.28 | -0.05 0.03 -0.07 | -0.01 0.00 | 2.50 2.47", "O4 | -1.42 -0.03 -2.13 | -0.01 -0.02 -0.06 | 0.02 0.00 | -1.70 -1.70", "Al2 | -2.27 1.39 1.02 | 0.07 -0.10 -0.12 | 0.01 0.00 | 2.58 2.53", "O5 | -1.66 0.08 2.39 | -0.02 -0.15 0.20 | 0.00 0.00 | -1.75 -1.75", "Al3 | 0.17 2.66 -1.20 | 0.06 0.02 -0.07 | 0.00 0.00 | 2.59 2.58", "O6 | -2.96 -0.13 0.17 | -0.17 -0.09 0.05 | 0.02 0.00 | -1.73 -1.75", "O7 | -1.52 2.65 2.40 | 0.04 -0.04 -0.02 | 0.00 0.00 | -1.73 -1.73", "O8 | -0.58 4.19 0.20 | 0.01 0.08 0.01 | 0.00 0.00 | -1.72 -1.71", "O9 | -3.72 1.39 2.34 | 0.03 -0.02 0.01 | 0.00 0.00 | -1.72 -1.72"]}, "curves_in_HSE06": {"columns": "x | Q in u½Å | the cell's energy in eV above its own minimum, of Rh_Al(-3) | of Rh_Al(-4). Brackets mark a point that the curve leaves out, as one charge's electrons are changing their state there or before it, and a dash one that wasn't obtained.", "points": ["-1.03 | -4.73 | 2.560 | –", "-0.80 | -3.67 | 1.438 | (3.236)", "-0.56 | -2.58 | 0.640 | 2.468", "-0.32 | -1.46 | 0.182 | 1.914", "0.00 | 0.00 | 0.000 | 1.316", "0.25 | 1.15 | 0.091 | 0.857", "0.50 | 2.30 | 0.341 | 0.438", "0.75 | 3.45 | 0.743 | 0.125", "1.00 | 4.60 | 1.320 | 0.000", "1.27 | 5.86 | 2.244 | 0.195", "1.47 | 6.76 | 3.174 | 0.635", "1.67 | 7.69 | 4.453 | 1.439", "1.86 | 8.57 | 6.084 | 2.647"]}, "host_crystal": {"primitive_cell_Å": ["-4.7596 0.0000 0.0000", "2.3798 -4.1219 0.0000", "-2.3798 1.3740 4.3321"], "supercell_matrix": [[-2, -3, -1], [0, 2, -1], [3, 0, -1]], "nearest_image_Å": 12.7, "means_over_directions_in_r²SCAN": {"optical_permittivity": 3.1, "static_permittivity": 10.1, "mean_longitudinal_optical_phonon_meV": 108}, "masses_of_one_band_and_valley_in_HSE06": {"electron": {"density_of_states": 0.38, "harmonic_mean": 0.38}, "hole": {"density_of_states": 2.1, "harmonic_mean": 0.9}}}, "notes_on_the_results": {"notes_with_values_in_HSE06_unless_they_name_another_method": ["Rh_Al(-3) is never the lowest charge (a negative U), by at least 0.29 eV: -2 and -4 are equal at 7.66 eV from the valence band's edge.", "In HSE06, DD-r²SCAN, HISS and r²SCAN the charge correction of Rh_Al(-4) is large or fits poorly, so the level is less sure."]}, "run_times": ["HSE06 relaxation and search for lower electronic states in our DFT code, 3 runs (190 atoms): 23 to 45 s each on one H100.", "HSE06 in our DFT code: both charges' relaxations, the points of both curves, and the searches for lower electronic states (190 atoms): 184 s on one H100.", "HSE06 relaxation of the perfect supercell, and band edges in the primitive cell, in our DFT code (190 atoms): 22 s on one H200.", "HSE06 electron–phonon couplings with the band edges in our DFT code (190 atoms): 120 s on one H100.", "DD-r²SCAN in our DFT code: both charges' relaxations, the points of both curves, and the searches for lower electronic states (190 atoms): 261 s on one H100.", "DD-r²SCAN relaxation of the perfect supercell, and band edges in the primitive cell, in our DFT code (190 atoms): 14 s on one H200.", "HISS in our DFT code: both charges' relaxations, the points of both curves, and the searches for lower electronic states (190 atoms): 286 s on one H100.", "HISS relaxation of the perfect supercell, and band edges in the primitive cell, in our DFT code (190 atoms): 28 s on one H200.", "r²SCAN in our DFT code: both charges' relaxations, the points of both curves, and the searches for lower electronic states (190 atoms): 930 s on 32 vCPUs (Intel Xeon).", "r²SCAN relaxation of the perfect supercell, and band edges in the primitive cell, in our DFT code (190 atoms): 12 s on 32 vCPUs (AMD EPYC)."]}